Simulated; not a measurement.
{"formula": "Sc3NiPd2Sn3", "space_group": "P-62m", "property": "electron–phonon coupling and superconductivity", "method": {"name": "An attempt at harmonic phonons and their coupling to the electrons by linear response in PBEsol, with spin–orbit coupling", "program": "dft", "known_error": "In our tests on 11 heavy superconductors it gave 0.4 to 3.4 times the measured transition temperatures, and typically 0.8 times."}, "notes": ["The second relaxation has no spin–orbit coupling.", "It's in PBEsol since we don't run r²SCAN's linear response with spin–orbit coupling."], "structure": {"cell": {"a": 7.412, "c": 3.536}, "sites": [["Sc", "3f", 0.3911, 0, 0], ["Ni", "1a", 0, 0, 0], ["Pd", "2d", "1/3", "2/3", 0.5], ["Sn", "3g", 0.7374, 0, 0.5]], "relaxed_in": "r²SCAN", "starting_structure": "a calculated one from the Open Quantum Materials Database"}, "values": {"electron_phonon_coupling_lambda": null, "superconducting_temperature_K": null}, "ground_state": {"method": "r²SCAN", "program": "dft", "energy_above_hull_meV_per_atom": 0, "magnetic_order": "none"}, "notes_on_the_results": {"notes": ["No value is given. In PBEsol it has an imaginary harmonic phonon, of 6.1i meV at q = (0, 0, 0.5) in the reciprocal axes of the cell that is given. The crystal may distort, or be held by its atoms' own motion, or the functional may be wrong. In that phonon, Pd has 79% of the atoms' mean square displacement and Sc 21%. That displacement is 79% along c and 21% in the plane of a and b. Of the mean square motion between Pd and its nearest neighbours (Sc and Sn), 5% is along the bonds and the rest across them. For the linear response, the crystal was first relaxed again in PBEsol, where its volume is 2.4% smaller."]}, "run_times": {"this_property": ["PBEsol single point, 2 runs (9 atoms): 10 s (63 k-points) and 31 s (686 k-points) on 4 vCPUs (Intel Xeon).", "PBEsol relaxation (9 atoms, 275 k-points, 5 steps): 23 s on 4 vCPUs (Intel Xeon).", "PBEsol+SOC DFPT electron–phonon coupling with its ground state, Boltzmann resistivity and Eliashberg equations, stopped early after an imaginary phonon (9 atoms, 128 k-points, 16-point q-mesh): 11 min on 60 vCPUs (Intel Xeon).", "Together these used 11 vCPU-hours."]}}